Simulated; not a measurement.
{"formula": "C7H6NNaO3S2", "space_group": "P2_12_12_1", "property": "one free layer's structure and bands, and the energy to peel it off the crystal", "method": {"name": "r²SCAN+rVV10, with HSE06 for the gap that is marked so", "program": "dft", "known_error": "In our tests its exfoliation energies lay within the wide scatter of measurements for three crystals and 35% under the one measurement for a fourth, the gaps of 11 monolayers were on average a fifth narrower than tunnelling spectra give on a substrate (which itself narrows them), and the ionisation energies of three dichalcogenides were within 0.15 eV of the usual values on a substrate, so that with the narrow gaps their affinities came out 0.4 to 0.6 eV too large, while wide-gap BN's ionisation energy was 1.5 eV too small. Those tests were all without HSE06."}, "notes": ["X lies along the layer's a, and Y along its b.", "The layer's values leave out spin–orbit coupling.", "The shortest contact between the crystal's layers is H–H.", "The layer was relaxed with about 14 Å of vacuum between its images, keeping its symmetry, and wasn't tested for distortions or unstable vibrations. Its cell is converged to about 0.3% by its stress, with any steps made between relaxations in fixed cells.", "The space group and the ground state are the bulk crystal's, as are the sizes of the errors in the later notes, though their warnings about the method hold for the layer too.", "The remaining notes are on the crystal's structure and ground state.", "The gap in r²SCAN+rVV10 is typically 20 to 30% too narrow, by our tests."], "caution": "Some of these results are doubtful; see the notes after them.", "structure": {"free_layer": {"layer_group_in_its_standard_setting": "p2_111", "cell": {"a": 4.586, "b": 7.416, "gamma": 90.0}, "columns": ["element", "x", "y", "height_Å"], "atoms": [["Na", 0.9985, 0.9993, -0.118], ["Na", 0.0015, 0.4993, 0.118], ["C", 0.8863, 0.8043, -5.875], ["C", 0.7037, 0.9293, -5.262], ["C", 0.9559, 0.6415, -5.253], ["C", 0.5933, 0.8886, -4.006], ["C", 0.8461, 0.6, -3.991], ["C", 0.6685, 0.727, -3.397], ["C", 0.395, 0.9969, -3.148], ["C", 0.605, 0.4969, 3.148], ["C", 0.3315, 0.227, 3.397], ["C", 0.1538, 0.1, 3.991], ["C", 0.4067, 0.3886, 4.006], ["C", 0.0441, 0.1415, 5.253], ["C", 0.2963, 0.4293, 5.262], ["C", 0.1137, 0.3043, 5.875], ["O", 0.3029, 0.5764, -1.665], ["O", 0.8198, 0.2633, -1.263], ["O", 0.7141, 0.743, -0.748], ["O", 0.2859, 0.243, 0.748], ["O", 0.1802, 0.7633, 1.263], ["O", 0.6972, 0.0764, 1.665], ["N", 0.3285, 0.9183, -1.984], ["N", 0.6715, 0.4183, 1.984], ["H", 0.9777, 0.8343, -6.849], ["H", 0.0992, 0.546, -5.745], ["H", 0.6487, 0.0566, -5.729], ["H", 0.9006, 0.4749, -3.498], ["H", 0.9529, 0.2489, -2.032], ["H", 0.6261, 0.2681, -1.649], ["H", 0.3739, 0.7681, 1.649], ["H", 0.0471, 0.7489, 2.032], ["H", 0.0994, 0.9749, 3.498], ["H", 0.3513, 0.5565, 5.729], ["H", 0.9008, 0.046, 5.745], ["H", 0.0223, 0.3343, 6.849], ["S", 0.2771, 0.2014, -3.618], ["S", 0.5, 0.7271, -1.816], ["S", 0.5, 0.2271, 1.816], ["S", 0.7229, 0.7014, 3.618]], "relaxed_in": "r²SCAN+rVV10"}, "bulk_crystal": {"cell": {"a": 4.602, "b": 7.447, "c": 26.122}, "sites": [["Na", "4a", 0.0012, 0.1716, 0.2454], ["C", "4a", 0.0285, 0.3087, 0.4472], ["C", "4a", 0.1048, 0.4413, 0.9023], ["C", "4a", 0.0969, 0.8321, 0.6294], ["C", "4a", 0.0898, 0.4706, 0.4718], ["C", "4a", 0.173, 0.6022, 0.8783], ["C", "4a", 0.1487, 0.2692, 0.3996], ["C", "4a", 0.2244, 0.4034, 0.9499], ["O", "4a", 0.1739, 0.9345, 0.299], ["O", "4a", 0.1988, 0.2489, 0.6873], ["O", "4a", 0.2093, 0.5827, 0.7771], ["N", "4a", 0.1701, 0.9088, 0.6739], ["H", "4a", 0.1141, 0.7119, 0.0347], ["H", "4a", 0.0392, 0.9197, 0.3281], ["H", "4a", -0.0047, 0.4974, 0.5091], ["H", "4a", 0.1744, 0.2783, 0.9691], ["H", "4a", 0.1009, 0.1447, 0.3802], ["H", "4a", 0.1339, 0.0629, 0.8143], ["S", "4a", 0.001, 0.0995, 0.6815], ["S", "4a", 0.2117, 0.6285, 0.6107]], "relaxed_in": "r²SCAN+rVV10", "starting_structure": "a measured one from the Crystallography Open Database"}}, "values": {"exfoliation_energy_meV_per_Å2": 12.5, "exfoliation_energy_meV_per_atom": 11, "layer_band_gap_eV": 2.69, "layer_gap_is_direct": null, "layer_least_direct_gap_eV": 2.71, "layer_least_direct_gap_at": "S", "layer_band_gap_hse06_eV": 3.53, "layer_ionisation_energy_eV": 5.18, "layer_electron_affinity_eV": 2.48, "layer_magnetic_order": "none", "layer_thickness_between_outermost_nuclei_Å": 13.7, "layer_strain_when_freed_percent": {"least": -0.4, "greatest": -0.3}, "layer_spacing_in_the_crystal_Å": 13.06, "shortest_contact_between_layers_Å": 2.3}, "ground_state": {"method": "r²SCAN+rVV10", "program": "dft", "energy_above_hull_meV_per_atom": 217, "magnetic_order": "none"}, "notes_on_the_results": {"notes": ["The layer's gap comes out indirect, with its valence top at S and its conduction bottom at Y, but by under 0.1 eV, too little for the method to settle.", "In HSE06, by the DFT code, at the same positions and without spin–orbit coupling, the layer's gap is 3.53 eV, direct or nearly so. The crystal's gap in HSE06 is 3.50 eV."]}, "run_times": {"this_property": ["r²SCAN+rVV10 single point, 5 runs: from 11 s (40 atoms, 15 k-points, cell with vacuum) to 30 s (80 atoms, 30 k-points) on 16 vCPUs (AMD EPYC), summing to 97 s.", "r²SCAN+rVV10 relaxation in a fixed cell, 4 runs (40 atoms, 15 k-points, cell with vacuum): from 18 s (6 steps) to 29 s (9 steps) on 16 vCPUs (AMD EPYC), summing to 88 s.", "r²SCAN+rVV10 single point with band energies, 3 runs (40 atoms, 15 k-points, cell with vacuum): from 16 s (bands at 10 k-points) to 36 s (bands at 31 k-points) on 16 vCPUs (AMD EPYC), summing to 79 s.", "HSE06 single point with band energies, 2 runs (bands at 4 k-points): 33 s (40 atoms, 8 k-points, cell with vacuum) and 53 s (80 atoms, 15 k-points) on 32 vCPUs (AMD EPYC).", "Together these used 1.9 vCPU-hours."]}}